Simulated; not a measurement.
{"formula": "Hf4TaRu5", "space_group": "P4/mmm", "property": "optical response and colour of a metal", "method": {"name": "r²SCAN", "program": "dft", "known_error": "In our tests on 21 metals, its reflectance near 633 nm missed the measured one by 4 percentage points in the median, but by 19 to 28 in copper, TiN and AuAl₂, and in an earlier test by 38 in VN."}, "notes": ["The spectrum is that of independent particles, without local fields or spin–orbit coupling. The free electrons' damping isn't calculated, but taken as 0.1 eV. The transitions between bands are smeared by 0.1 eV, and their lifetimes, which would smooth peaks and dips, are left out.", "A reflectance is a flat surface's at normal incidence, and the colour is that of its mirror reflection in daylight. They and ε are means over polarisations. The film is free-standing and has that mean ε, and the sunlight is AM1.5G. The sphere is far smaller than the wavelength, and a value for a range is a mean over photon energy. The dip is the lowest clear local minimum from 390 to 750 nm, and its place is only rough.", "The lowest plasmon is taken as the first energy at which ε₁ rises through zero with an ε₂ under 2, or under 5 if that zero is sharp. The strongest peak of energy loss can lie far higher. Over 8 eV ε₁ often grazes zero, so the plasmon can be many eV wide, and another zero could have counted. Its energy hasn't been tested against measurement."], "values": {"unscreened_plasma_energy_of_free_electrons_eV": 3.9, "least_unscreened_plasma_energy_over_polarisations_eV": 3.11, "polarisation_of_plasmon_and_onset": "across c", "lowest_plasmon_eV": 15.68, "interband_onset_eV": null, "reflectance_percent": {"450 nm": 49, "550 nm": 49, "633 nm": 51, "650 nm": 50}, "permittivity_at_633_nm": {"ε1": 10, "ε2": 22}, "dip_in_reflectance": {"wavelength_nm": 390, "reflectance_percent": 48}, "interband_ε2": {"0.5 eV": 54, "0.75 eV": 41, "1 eV": 27, "1.25 eV": 21, "1.5 eV": 19, "2 eV": 22, "3 eV": 19, "5 eV": 14}, "colour_CIELAB": {"L*": 76, "a*": 1, "b*": 0, "C*": 1}, "sunlight_absorbed_by_an_opaque_piece_percent": 47, "daylight_through_a_10_nm_film_percent": 21, "width_of_hyperbolic_range_eV": 0.0, "absorption_of_a_small_sphere_in_water_um2_per_um3": {"400 to 700 nm": 9.8, "700 to 1350 nm": 5.5}, "mean_interband_ε2_from_800_to_2500_nm": 31}, "structure": {"cell": {"a": 3.214, "c": 16.064}, "sites": [["Hf", "2g", 0, 0, 0.1986], ["Hf", "2g", 0, 0, 0.3994], ["Ta", "1a", 0, 0, 0], ["Ru", "1d", 0.5, 0.5, 0.5], ["Ru", "2h", 0.5, 0.5, 0.0956], ["Ru", "2h", 0.5, 0.5, 0.2979]], "relaxed_in": "r²SCAN", "starting_structure": "a calculated one from the Alexandria database"}, "ground_state": {"method": "r²SCAN", "program": "dft", "energy_above_hull_meV_per_atom": 17, "magnetic_order": "none"}, "notes_on_the_results": {"notes": ["The free electrons' plasma energy is 3.90 eV (4.2 across c and 3.1 along c). The plasmon is given for light polarised across c, where the crystal conducts best. That polarisation's ε₁ first rises through zero at 1.14 eV, but with an ε₂ of 24 that is too damped to count as a plasmon. The lowest zero that is sharp, or has little loss, is the plasmon at 15.68 eV.", "For light polarised across c, the ε₂ of the transitions between bands is already over 1 at 0.3 eV, the lowest energy that is looked at, so no onset is given. A clear window, in which it stays under 1 just above the plasmon, is looked for only where the plasmon lies under 5 eV.", "The absorption of a small sphere of it in water has no strong, clear peak between 0.5 and 5 eV, but rises to 37 μm² per μm³ by 5 eV. The sphere's plasmon needs ε₁ near −3.5 and a small ε₂.", "From 0.41 eV to 0.52 eV, ε₁ is negative for one polarisation and positive for another. But to count as hyperbolic it has to be larger in size than ε₂ in both, and no such range is 0.05 eV wide. Within that stretch it comes nearest at 0.45 eV, where ε is −60 + 52i across c and 8.2 + 95i along c."]}, "run_times": {"this_property": ["r²SCAN single point with independent-particle optics (10 atoms, 392 k-points, 200 bands, k·p interpolation between the k-points): 4.0 min on 4 vCPUs (AMD EPYC)."]}}